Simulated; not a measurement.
{"molecule": "NFBr2", "what": "The cross section and rate for the ionisation of dibromofluoroamine by electrons, with its polarisability, in the gas", "formula": "Br2FN", "about": "Each species is calculated as one molecule in vacuum, in its lowest form found. Molecules are chosen to fill series, and some have never been made.", "series": ["The ions of MFBr2, in the gas", "The ions of NBr2X, in the gas", "The ions of NFX2, in the gas", "The ions of NF₃₋ₙBrₙ, in the gas", "The ions of NFBrₙ, in the gas"], "method": {"structure": "The lowest form found of the neutral, a singlet, from starts that the learned potential OrbMol-v2 proposed. It was relaxed in ωB97X-D3(BJ), in PySCF.", "cross_section": "The binary-encounter-Bethe (BEB) model of Kim and Rudd (Phys. Rev. A 50, 3954), a formula with no fitted constant, on the binding and kinetic energies of Hartree–Fock orbitals from PySCF 2.15.1. Those are in def2-TZVP. The level with the largest share (91%) of the orbital that ωB97X-D3(BJ)'s ion lacks is moved to ωB97M-V's vertical ionisation energy, as is any that lies above that, and the others keep Hartree–Fock's energies, which are often too deep. The rates depend strongly on those levels, so they're rougher than the peak. It's the total over all the ions that a collision gives, but leaves out excitation followed by autoionisation. Orbitals of like energies are listed together. Atoms beyond Ne have that basis uncontracted, and SBKJC core potentials, after Huo and Kim (Chem. Phys. Lett. 319, 576). Ionisation from those cores is left out.", "on_G₀W₀'s_levels": "The same sum, on ωB97X-D3(BJ)'s orbitals in that basis, with their binding energies from PySCF's G₀W₀ (density-fitted, by analytic continuation), and with no level moved. Each estimates a band of the photoelectron spectrum, without spin–orbit coupling, though beyond about 20 eV a real band often breaks up into satellites. Levels that DFT puts deeper than 40 eV only keep DFT's energies, and are marked so. A level's make-up is Löwdin's, in the free atoms' orbitals.", "dipole_and_polarisability": "ωB97M-V without its VV10 term, in PySCF, with all electrons in x2c-TZVPPall and diffuse functions. The polarisability is the electronic part alone, from the dipole in small static fields."}, "checks_against_measurements": ["On 13 measured peak cross sections of main-group molecules (etchants, CO2 and halides of Si, Ga, Ge and Sn), BEB on Hartree–Fock's levels is off by a mean of 1.54 Å² (20.6%), and it misses the limits that were set beforehand (20% in values, 50% in their differences, and 85% of those with the right sign). Its mean signed error is -9.8%, and its largest is 3.71 Å². Its differences between related molecules are 38% off, and 10 of the 11 that are clearly not zero have the right sign. On those 13, BEB on G₀W₀'s levels is off by 22.7%, and misses the limits too. On 7 more (alcohols, oxides of nitrogen and C2H2), which are too few to judge, the two are off by 12.5% and 20.6%, or 16.1% and 19.5% with a rough value for SiMe4.", "The rates, and the cross sections away from the peak, aren't checked.", "On 240 measured photoelectron bands up to 20 eV, of 50 small closed-shell molecules with no metal (matched in order), G₀W₀ is off by a mean of 0.24 eV (1.6%) and at most 1.0 eV, which passes the limit of 3% that was set beforehand. On 58 measured first bands of closed shells, many with heavy atoms, G₀W₀ is off by a mean of 0.15 eV (1.3%) and at most 0.5 eV, which passes the limit of 3% that was set beforehand. Radicals' aren't checked.", "On 16 measured polarisabilities (of hydrides, halides, three metallocenes and OsO4), ωB97M-V is off by a mean of 0.31 Å³ (3.6%), which passes the limit of 6% that was set beforehand, as do its trends. Its mean signed error is -2.2%, and its largest is 0.93 Å³. Its differences between related molecules are 11% off, and 23 of the 23 that are clearly not zero have the right sign."], "vertical_ionisation_energy_eV": {"ωB97M-V": 10.45, "PBE0-D3(BJ)": 10.32, "r²SCAN-D4": 10.21, "B2GP-PLYP-D3(BJ)": 10.47, "CCSD(T)": 10.53}, "Hartree–Fock_orbitals_[binding_eV,kinetic_eV,electrons]": [[11.4, 34.0, 2, "moved to the ionisation energy"], [11.6, 20.8, 2], [12.1, 21.0, 2], [12.8, 22.9, 2], [14.9, 43.0, 2], [15.2, 45.5, 2], [19.3, 60.6, 2], [20.1, 72.4, 4], [26.0, 43.2, 2], [29.1, 15.8, 2], [33.2, 43.9, 2], [45.2, 97.3, 2], [429.3, 602.6, 2], [717.0, 1013.5, 2]], "BEB_cross_section_Å²": {"12 eV": 0.227, "15 eV": 1.41, "20 eV": 3.55, "30 eV": 6.58, "50 eV": 9.16, "70 eV": 9.76, "100 eV": 9.55, "200 eV": 7.66, "500 eV": 4.55, "1000 eV": 2.77}, "its_peak": {"eV": 76, "Å²": 9.78}, "BEB_rate_coefficient_for_Maxwellian_electrons_m³_per_s": {"kT = 2 eV": {"value": 2e-16, "with_the_methods'_highest_and_lowest_ionisation_energies": [1.9e-16, 2.1e-16]}, "kT = 3 eV": {"value": 1.8e-15, "with_the_methods'_highest_and_lowest_ionisation_energies": [1.8e-15, 1.9e-15]}, "kT = 5 eV": {"value": 1.3e-14, "with_the_methods'_highest_and_lowest_ionisation_energies": [1.2e-14, 1.3e-14]}, "kT = 10 eV": {"value": 6.6e-14, "with_the_methods'_highest_and_lowest_ionisation_energies": [6.6e-14, 6.7e-14]}}, "on_G₀W₀'s_levels": {"G₀W₀_levels_[binding_eV,kinetic_eV,electrons,make-up]": [[10.6, 40.9, 2, "58% Br 4p, 28% N 2p"], [11.1, 21.0, 2, "99% Br 4p"], [11.5, 23.0, 2, "96% Br 4p"], [12.1, 26.0, 2, "90% Br 4p"], [13.4, 44.0, 2, "53% Br 4p, 26% F 2p"], [14.2, 60.0, 2, "46% F 2p, 34% Br 4p"], [17.2, 66.5, 2, "63% F 2p, 26% N 2p"], [17.6, 55.9, 2, "48% F 2p, 24% N 2p"], [18.1, 61.1, 2, "41% F 2p, 27% N 2p"], [23.0, 48.8, 2, "48% Br 4s, 21% N 2s"], [25.5, 16.1, 2, "85% Br 4s"], [28.5, 43.2, 2, "40% Br 4s, 32% N 2s"], [39.0, 95.3, 2, "74% F 2s"], [397.6, 601.8, 2, "100% N 1s", "DFT's"], [675.2, 1012.9, 2, "100% F 1s", "DFT's"]], "BEB_cross_section_Å²": {"12 eV": 0.31, "15 eV": 1.72, "20 eV": 4.07, "30 eV": 7.39, "50 eV": 10.2, "70 eV": 10.8, "100 eV": 10.5, "200 eV": 8.41, "500 eV": 4.98, "1000 eV": 3.03}, "its_peak": {"eV": 74, "Å²": 10.8}, "BEB_rate_coefficient_for_Maxwellian_electrons_m³_per_s": {"kT = 2 eV": 2.4e-16, "kT = 3 eV": 2.1e-15, "kT = 5 eV": 1.4e-14, "kT = 10 eV": 7.5e-14}, "agreement": "Its first level, at 10.61 eV, is 1% above ωB97M-V's vertical ionisation energy without its spin–orbit shift. Its peak is 10% above that on Hartree–Fock's levels, and its rate at kT = 3 eV is 17% above theirs."}, "in_ωB97M-V": {"dipole_moment_D": 1.08, "mean_polarisability_Å³": 8.67}, "atoms_in_ωB97X-D3(BJ)_Å": "N 0.000 0.000 0.000; F 1.089 -0.693 -0.527; Br 0.581 1.800 0.115; Br -0.205 -0.680 1.757", "run_times": ["ωB97X-D3(BJ) relaxations of a neutral species, with its vibrations, and its single points in four functionals and with spin–orbit coupling, and its ions at that structure, its Hartree–Fock orbitals and its dipole in small fields, in PySCF (4 atoms): 232 s on 4 vCPUs (AMD EPYC).", "ωB97X-D3(BJ) single points of a neutral and its cation, with the neutral's Hartree–Fock orbitals and G0W0 levels, in PySCF (4 atoms): 53 s on 4 vCPUs (Intel Xeon)."]}